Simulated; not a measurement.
{"formula": "Ge3F8", "space_group": "P2_1/c", "property": "electronic permittivity and Born charges", "method": {"name": "HSE06 perturbation theory, with the ions held, on the structure from r²SCAN+rVV10", "program": "dft", "known_error": "In our tests of HSE06 on 19 crystals without moments, the electronic permittivity was typically 2% from the measured one, and at worst 35% too low."}, "notes": ["Those differ slightly, which adds to the error of any difference between the runs, and can by itself fail a check.", "The indices and the reflectance, at normal incidence, hold well below the gap and above the vibrations, and the polarisability is by Clausius and Mossotti's relation. A single permittivity is a mean over directions, and the single index and the reflectance follow from the mean electronic permittivity. The principal indices are listed lowest first, and the birefringence is their spread.", "Tensors have x along a and y in the plane of a and b, and a Born tensor is that of the atom at its site's listed position, with a row for each direction of the field. An element's sites are numbered in the structure's order.", "The structure's stability wasn't tested in HSE06.", "The remaining notes are on the crystal's structure and ground state.", "The gap of a halide in r²SCAN+rVV10 is typically 25 to 35% too narrow, by our tests."], "caution": "Some of these results are doubtful; see the notes after them.", "values": {"electronic_permittivity": 2.66, "refractive_index": 1.63, "principal_refractive_indices": [1.598, 1.638, 1.66], "birefringence": 0.061, "reflectance_below_the_gap": 0.058, "electronic_polarisability_Å3_per_formula_unit": 12.2, "electronic_permittivity_tensor": [[2.56, 0, 0.04], [0, 2.68, 0], [0.04, 0, 2.75]], "born_charges_e": [{"site": "Ge1", "mean": 4.02, "tensor": [[3.83, -0.38, 0.2], [0.13, 3.99, -0.04], [0.04, -0.6, 4.24]]}, {"site": "Ge2", "mean": 2.98, "tensor": [[2.77, 0.08, 0.06], [-0.07, 2.98, 0.14], [0.09, -0.07, 3.2]]}, {"site": "F1", "mean": -1.19, "tensor": [[-0.93, 0.01, -0.06], [0.03, -0.86, 0.19], [0.1, 0.07, -1.79]]}, {"site": "F2", "mean": -1.28, "tensor": [[-1.37, 0.61, -0.6], [0.58, -1.18, 0.46], [-0.81, 0.6, -1.3]]}, {"site": "F3", "mean": -1.13, "tensor": [[-1.16, -0.36, -0.07], [-0.47, -1.15, -0.14], [-0.15, -0.1, -1.1]]}, {"site": "F4", "mean": -1.38, "tensor": [[-1.23, 0.69, 0.58], [1.09, -1.78, -1.0], [0.75, -0.79, -1.14]]}]}, "structure": {"cell": {"a": 4.86, "b": 5.038, "c": 12.606, "beta": 111.89}, "sites": [["Ge", "2a", 0, 0, 0], ["Ge", "4e", 0.3748, 0.0926, 0.3317], ["F", "4e", 0.0159, 0.5602, 0.3623], ["F", "4e", 0.219, 0.6952, 0.0584], ["F", "4e", 0.3317, 0.1867, 0.0375], ["F", "4e", 0.4127, 0.0799, 0.752]], "relaxed_in": "r²SCAN+rVV10", "starting_structure": "a calculated one from the Materials Project"}, "ground_state": {"method": "r²SCAN+rVV10", "program": "dft", "energy_above_hull_meV_per_atom": 0, "magnetic_order": "none"}, "notes_on_the_results": {"notes": ["The field's k-mesh was a little too coarse. So HSE06's response is corrected by two thirds of the change that r²SCAN shows from that mesh to a converged one, since HSE06's electronic permittivity changed by about that share in our tests. Uncorrected, the mean electronic permittivity is 2.65.", "Light that passes straight through the layers has indices of 1.638 and 1.656, which differ by 0.018."]}, "run_times": {"this_property": ["HSE06 single point (22 atoms, 8 k-points): 12 s on 16 vCPUs (AMD EPYC).", "HSE06 DFPT permittivity and Born charges with their ground state (22 atoms, 8 k-points): 6.8 min on 16 vCPUs (AMD EPYC).", "r²SCAN DFPT permittivity and Born charges with their ground state (22 atoms, 8 k-points): 28 s on 16 vCPUs (AMD EPYC).", "r²SCAN DFPT permittivity and Born charges with their ground state (22 atoms, 32 k-points, further k-points of its own for the field's response): 14 s on 16 vCPUs (AMD EPYC).", "Together these used 2.1 vCPU-hours."]}}